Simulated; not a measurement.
{"formula": "Rb2Pu3TiO12", "space_group": "R-3m", "property": "refractive index and optical absorption", "method": {"name": "r²SCAN by independent particles, moved to HSE06's gap, without excitons, local fields, phonons or spin–orbit coupling", "program": "dft", "known_error": "In our test on PbTe, whose gap spin–orbit coupling nearly closes, this method falsely made it a solar cell of 28% efficiency."}, "notes": ["Spin–orbit coupling, which is left out, splits a partly filled f shell, and may change the gap and this spectrum markedly.", "The onsets share the error of HSE06's gap. We have no test on such magnets, and in our tests on four magnetic dioxides of actinides HSE06 missed the measured gap by 0.3 eV on average.", "The remaining notes are on the crystal's structure and ground state.", "A partly filled 5f shell has several states in r²SCAN, and a calculation can end in one that is up to 0.1 eV per atom above the lowest, with another gap and another ranking of the magnetic orders.", "r²SCAN puts the filled 5f levels of plutonium too high and the empty ones too low, so the real gap may be much wider than r²SCAN's, as it was by 1.5 to 2 eV in our tests of three dioxides.", "The ground state's band edges weren't searched for again with spin–orbit coupling, so its gap with that may be too wide. The ground state's two gaps alone don't show whether spin–orbit coupling has inverted the bands.", "With spin–orbit coupling a gap in r²SCAN is usually too narrow, unless the bands are inverted, so it needn't be nearer the real one than the gap without.", "r²SCAN can choose the wrong magnetic order, or give one to a crystal that really has none."], "caution": "Some of these results are doubtful; see the notes after them.", "structure": {"cell": {"a": 7.74, "c": 17.66}, "sites": [["Rb", "6c", 0, 0, 0.3662], ["Pu", "9d", 0.5, 0, 0.5], ["Ti", "3a", 0, 0, 0], ["O", "18h", 0.1204, 0.8796, 0.9387], ["O", "18h", 0.1283, 0.8717, 0.1982]], "relaxed_in": "r²SCAN", "starting_structure": "a calculated one from the Alexandria database"}, "values": {"refractive_index_at_long_wavelengths": 2.29, "electronic_permittivity": 5.24, "refractive_index_at_589_nm": 2.62, "refractive_index_at_589_nm_by_polarisation": {"across c": 2.77, "along c": 2.3}, "birefringence_at_long_wavelengths": 0.156, "birefringence_at_589_nm": 0.477, "abbe_number": null, "onset_of_direct_absorption_at_1_per_μm_eV": 2.27, "onset_above_band_gap_eV": 0.02, "onset_of_direct_absorption_at_10_per_μm_eV": 2.28, "direct_absorption_at_589_nm_per_μm": 0, "efficiency_of_an_ideal_solar_cell_0.5_μm_thick_by_direct_absorption_percent": 16.6}, "ground_state": {"method": "r²SCAN", "program": "dft", "energy_above_hull_meV_per_atom": 114, "magnetic_order": "antiferromagnetic", "kind_of_order_is_decided_in_this_method": false}, "notes_on_the_results": {"notes": ["Spin–orbit coupling takes much of r²SCAN's gap, so this spectrum, which lacks it, may be far from the real one.", "Every transition is moved up by 1.74 eV, which makes the least direct gap 2.27 eV, as in HSE06. That is also its band gap, to within 0.02 eV.", "The transition across r²SCAN's least direct gap is weak: its Kane energy 2|p|²/m is 0.06 eV, as a mean over polarisations (0.08 across c and 0.00 along c). That is summed over the 2 transitions within about 0.03 eV of the lowest. No transition at that point up to 3.0 eV higher has a mean Kane energy of 1 eV. But absorption is strong just above that gap, so the transition across the least direct gap doesn't describe the edge.", "Some polarisation reaches 1 per μm at 2.27 eV, and at 2.42 eV all of them do, a spread of 0.15 eV. By axis, it is first reached at 2.27 eV across c and 2.42 eV along c.", "Up to 9 eV, the mean ε₂, smoothed by 0.1 eV, has peaks of 2.0 at 2.7 eV, 5.1 at 3.5 eV and 5.1 at 6.3 eV.", "The mean index rises by 0.3614 from 656 to 486 nm, for an Abbe number of 4.5, which doesn't count, since the crystal absorbs at or near those wavelengths.", "Sunlight (AM1.5G) offers 9.8 mA/cm² above the band gap of 2.25 eV, of which a film 500 nm thick on a mirror, with no reflection at its front, absorbs 9.3. With only the radiative loss of a perfect absorber with that gap, a film's efficiency would be 16.6%. That is as uncertain as the absorption near the edge.", "The shift exceeds the gap that it corrects, so the strength of the absorption near the edge is uncertain. Where that absorption is strong, the index is uncertain too, even at long wavelengths. In a magnet one shift for all transitions is crude, and those within an ion's own shell, which colour many such crystals, are missing. With Pu, spin–orbit coupling could lower the edge by anything from almost nothing to about 1.2 eV, and no value from this spectrum is corrected for that. If p, d or f levels of Pu form a band edge, spin–orbit coupling mixes them, which can brighten a weak or forbidden transition, though not one that parity forbids, and can shrink the spread between polarisations. r²SCAN misplaces the f levels of Pu, so the transitions from or to them are unreliable.", "The remaining notes are on the crystal's structure and ground state.", "The ground state's moments on plutonium are the spins alone, without the orbital moments that spin–orbit coupling brings. The real moments on plutonium, and their order, may be quite different, or they may vanish.", "The magnetic order is undecided, since the lowest states are too close to rank with confidence.", "The gap depends on the order: in r²SCAN and on the same k-points, another state, with a net moment of 6.0 μB per formula unit, has a gap that is 0.09 eV narrower."]}, "run_times": {"this_property": ["HSE06 single point with band energies, 2 runs (36 atoms, 16 k-points, bands at 4 k-points, spin-polarised): 3.9 to 5.6 min each on 32 vCPUs (AMD EPYC).", "PBEsol+U single point, 2 runs (36 atoms, 4 k-points, spin-polarised): 24 to 32 s each on 4 vCPUs (Intel Xeon).", "PBEsol+U search for the lowest filling of the orbitals (36 atoms, 4 k-points, spin-polarised, light settings): 1.7 min on 4 vCPUs (Intel Xeon).", "r²SCAN single point with independent-particle optics, 2 runs (36 atoms, 98 k-points, spin-polarised): 2.4 min (1 k-point for the optics, 130 empty bands) and 89 min (205 empty bands, k·p interpolation between the k-points) on 16 vCPUs (Intel Xeon).", "Together these used 30 vCPU-hours."]}}